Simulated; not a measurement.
{"formula": "BaBi2Ga2O7", "space_group": "C2", "property": "phonon spectrum", "method": {"name": "harmonic phonons by finite displacements in r²SCAN", "program": "The DFT code for the forces and phonopy 4.13 for the dynamical matrices, with our own scripts for the force constants, their interpolation and the sums", "known_error": "In our tests of r²SCAN on insulators without moments, the highest optical frequency at Γ, without any longitudinal shift, was typically 1.3% from the measured one (91 crystals) and the entropy at 298 K 1.2% (62), with nine in ten within about 6 and 4%, but one soft polar mode was 30% too low. Those tests had phonopy's usual interpolation, and not this one, which hasn't been tested against measurement. It's least sure for the softest sound waves, which it can make too stiff or too soft, and so for the displacements, above all in layers, chains or molecules."}, "notes": ["The force constants are from frozen waves at 6 distinct wavevectors, on a superlattice that is at least 10 Å across.", "The LO–TO splitting is from Born charges and ε∞ found by perturbation theory with r²SCAN.", "The optical frequencies at Γ are without the shift of the longitudinal modes.", "The sums over the modes are given whether or not the crystal survives to each temperature, and leave out anharmonicity and thermal expansion.", "An instability between the calculated wavevectors could be missed, as could a weak one to a uniform strain.", "The Debye temperature is that of a Debye spectrum with the same mean frequency, and can lie far from the usual one, which rests on the sound waves.", "Wavevectors q are in the reciprocal axes of the conventional cell.", "The vibrations are calculated without spin–orbit coupling, which can shift them with such heavy atoms.", "The remaining notes are on the crystal's structure and ground state.", "With spin–orbit coupling a gap in r²SCAN is usually too narrow, so it needn't be nearer the real one than the gap without."], "structure": {"cell": {"a": 9.858, "b": 5.453, "c": 8.574, "beta": 111.51}, "sites": [["Ba", "2a", 0, 0, 0], ["Bi", "4c", 0.2115, 0.9691, 0.6447], ["Ga", "4c", 0.0586, 0.5046, 0.719], ["O", "2b", 0, 0.6159, 0.5], ["O", "4c", 0.0827, 0.1714, 0.7436], ["O", "4c", 0.0816, 0.5966, 0.198], ["O", "4c", 0.2275, 0.6848, 0.8127]], "relaxed_in": "r²SCAN", "starting_structure": "a calculated one from the Alexandria database"}, "values": {"has_imaginary_modes": false, "highest_frequency_cm-1": 774, "optical_frequencies_at_gamma_cm-1": [43, 51, 77, 84, 89, 100, 118, 124, 131, 153, 172, 190, 200, 211, 220, 236, 244, 252, 258, 357, 436, 445, 466, 488, 499, 558, 584, 587, 610, 618, 675, 688, 759], "highest_longitudinal_frequency_at_gamma_cm-1": 774, "frequencies_at_zone_boundary_cm-1": {"q = (1/2, 1/2, 1/2)": [27, 46, 54, 57, 62, 73, 89, 91, 97, 103, 119, 135, 160, 178, 190, 197, 202, 221, 236, 240, 253, 271, 361, 444, 450, 476, 512, 522, 537, 586, 596, 629, 654, 678, 706, 760], "q = (1, 0, 0)": [28, 49, 53, 54, 64, 80, 81, 94, 100, 109, 126, 139, 158, 159, 189, 200, 203, 206, 239, 247, 256, 286, 355, 444, 466, 485, 501, 510, 527, 594, 619, 630, 641, 688, 695, 759], "q = (0, 0, 1/2)": [30, 32, 36, 37, 52, 61, 87, 88, 104, 124, 124, 139, 154, 164, 192, 194, 217, 233, 237, 238, 257, 259, 357, 442, 444, 476, 488, 558, 559, 584, 586, 612, 618, 674, 689, 774], "q = (1/2, 1/2, 0)": [32, 40, 55, 58, 65, 75, 79, 83, 101, 107, 119, 137, 158, 177, 183, 202, 212, 222, 234, 240, 247, 272, 358, 439, 455, 477, 514, 525, 533, 586, 596, 626, 656, 680, 707, 758], "q = (1, 0, 1/2)": [46, 48, 52, 59, 66, 67, 83, 87, 111, 116, 130, 132, 156, 165, 188, 192, 202, 208, 236, 242, 252, 291, 354, 445, 471, 482, 498, 517, 522, 597, 611, 626, 649, 691, 693, 759]}, "dispersion_cm-1": {"(ζ, 0, 0)": {"ζ = 0": [0, 0, 0, 43, 51, 77, 84, 89, 118, 122, 124, 131, 160, 172, 190, 200, 212, 220, 236, 244, 252, 292, 357, 445, 445, 480, 488, 515, 558, 584, 608, 618, 660, 688, 690, 761], "ζ = 1/2*": [29, 37, 45, 58, 63, 77, 79, 86, 107, 110, 121, 136, 157, 169, 191, 197, 207, 220, 239, 243, 249, 291, 355, 443, 457, 484, 493, 518, 537, 589, 613, 622, 652, 688, 693, 760], "ζ = 1": [28, 49, 53, 54, 64, 80, 81, 94, 100, 109, 126, 139, 158, 159, 189, 200, 203, 206, 239, 247, 256, 286, 355, 444, 466, 485, 501, 510, 527, 594, 619, 630, 641, 688, 695, 759]}, "(0, ζ, 0)": {"ζ = 0": [0, 0, 0, 43, 53, 78, 84, 93, 100, 118, 131, 135, 153, 177, 190, 203, 211, 221, 239, 249, 252, 258, 380, 436, 445, 466, 499, 520, 566, 585, 587, 610, 657, 675, 720, 759], "ζ = 1/2*": [40, 47, 48, 63, 64, 76, 78, 88, 98, 101, 124, 130, 160, 178, 183, 197, 214, 229, 230, 240, 250, 270, 362, 439, 453, 474, 518, 519, 537, 588, 593, 630, 655, 678, 708, 757], "ζ = 1": [28, 49, 53, 54, 64, 80, 81, 94, 100, 109, 126, 139, 158, 159, 189, 200, 203, 206, 239, 247, 256, 286, 355, 444, 466, 485, 501, 510, 527, 594, 619, 630, 641, 688, 695, 759]}, "(0, 0, ζ)": {"ζ = 0": [0, 0, 0, 43, 51, 77, 84, 89, 103, 124, 131, 137, 158, 172, 192, 200, 216, 220, 236, 244, 252, 260, 357, 440, 445, 475, 488, 558, 559, 584, 587, 613, 618, 675, 688, 774], "ζ = 1/4*": [17, 19, 29, 40, 48, 73, 85, 89, 102, 124, 129, 137, 156, 168, 193, 195, 216, 227, 236, 241, 256, 259, 357, 441, 444, 476, 488, 558, 559, 584, 587, 612, 618, 675, 688, 774], "ζ = 1/2": [30, 32, 36, 37, 52, 61, 87, 88, 104, 124, 124, 139, 154, 164, 192, 194, 217, 233, 237, 238, 257, 259, 357, 442, 444, 476, 488, 558, 559, 584, 586, 612, 618, 674, 689, 774]}}, "density_of_states": {"bin_width_cm-1": 40, "percent_of_modes": [4, 14, 11, 6, 10, 9, 7, 1, 2, 1, 1, 7, 4, 4, 4, 4, 4, 4, 2, 1]}, "mean_frequency_cm-1": 306, "mean_frequency_by_element_cm-1": {"Ba": 90, "Bi": 109, "Ga": 248, "O": 409}, "debye_temperature_of_the_mean_frequency_K": 587, "widest_gap_cm-1": 62, "branch_groups": [{"branches": 12, "range_cm-1": [0, 139], "kinetic_energy_percent": {"Bi": 41, "Ba": 23, "O": 22, "Ga": 14}}, {"branches": 10, "range_cm-1": [153, 292], "kinetic_energy_percent": {"O": 61, "Ga": 30}}, {"branches": 1, "range_cm-1": [354, 380], "kinetic_energy_percent": {"O": 71, "Ga": 28}}, {"branches": 6, "range_cm-1": [436, 566], "kinetic_energy_percent": {"O": 88}}, {"branches": 4, "range_cm-1": [584, 660], "kinetic_energy_percent": {"O": 88, "Ga": 12}}, {"branches": 2, "range_cm-1": [674, 720], "kinetic_energy_percent": {"O": 93}}, {"branches": 1, "range_cm-1": [757, 774], "kinetic_energy_percent": {"O": 96}}], "zero_point_energy_meV_per_atom": 56.9, "vibrational_free_energy_meV_per_atom": {"50 K": 56, "100 K": 52, "200 K": 37, "298 K": 13, "600 K": -97, "1000 K": -300}, "vibrational_entropy_J_per_K_mol_atoms": {"50 K": 4.1, "100 K": 10.0, "200 K": 19.6, "298 K": 26.9, "600 K": 42.2, "1000 K": 54.5}, "isochoric_heat_capacity_J_per_K_mol_atoms": {"50 K": 6.1, "100 K": 11.0, "200 K": 16.8, "298 K": 20.0, "600 K": 23.4, "1000 K": 24.3}, "isochoric_specific_heat_at_298_K_J_per_g_K": 0.297, "mean_on_site_force_constant_N_per_m": {"Ba": 81, "Bi": 301, "Ga": 373, "O": 201}, "rms_displacement_along_one_axis_at_298_K_Å": {"Ba": 0.111, "Bi": 0.103, "Ga": 0.1, "O": 0.131}, "rms_displacement_along_one_axis_at_0_K_Å": {"Ba": 0.041, "Bi": 0.035, "Ga": 0.041, "O": 0.065}, "rms_displacement_by_axis_at_298_K_Å": {"Ba": {"a": 0.112, "b": 0.119, "c": 0.108}, "Bi": {"a": 0.101, "b": 0.103, "c": 0.105}, "Ga": {"a": 0.091, "b": 0.093, "c": 0.113}, "O": {"a": 0.125, "b": 0.123, "c": 0.141}}}, "ground_state": {"method": "r²SCAN", "program": "dft", "energy_above_hull_meV_per_atom": 41, "magnetic_order": "none"}, "notes_on_the_results": {"notes": ["For the interpolation, each force constant, apart from the dipoles' part, which is summed by Ewald's method, is shared among its pair's periodic images, with weights that fall as the seventh power of their distance, and the shares are then adjusted to meet Born and Huang's conditions of rotational invariance and zero stress. That leaves the modes at the superlattice's own wavevectors as they were calculated.", "The zone's boundary is listed only where a wave doubles the cell. The softest mode there has 50% of its kinetic energy on Bi, 26% on Ba, 13% on O and 12% on Ga. O moves furthest.", "The dispersion's lines are in the reciprocal axes of the conventional cell, and run from Γ up to the wave that doubles the primitive cell. A point with * is interpolated, which is least sure for the lowest branches, and can make a real mode imaginary, or an imaginary one real. At ζ = 0 the longitudinal modes have their shift for that direction.", "The remaining notes are on the crystal's structure and ground state.", "Without spin–orbit coupling, a wide gap in r²SCAN of an oxide of Bi is typically within about 10% of the measured edge of absorption."]}, "run_times": {"this_property": ["r²SCAN single point, 39 runs (12 atoms, 120 k-points): 26 to 32 s each on 4 vCPUs (AMD EPYC), summing to 18 min.", "r²SCAN single point, 127 runs (24 atoms, 60 k-points): 14 to 29 s each on 16 vCPUs (AMD EPYC), summing to 38 min.", "r²SCAN DFPT permittivity and Born charges with their ground state (12 atoms, 48 k-points, further k-points of its own for the field's response): 13 s on 16 vCPUs (AMD EPYC).", "phonopy, phonon spectrum and thermal properties from given force constants (12 atoms): 12 s on 4 vCPUs (Intel Xeon).", "phonopy, phonon spectrum and thermal properties from given force constants (12 atoms): 39 s on 1 vCPU (Intel Xeon).", "phonopy, phonon density of states from given force constants (12 atoms): 17 s on 1 vCPU (Intel Xeon).", "phonopy, phonon dispersion from given force constants (12 atoms): 1 s on 1 vCPU (Intel Xeon).", "Together these used 11 vCPU-hours."]}}